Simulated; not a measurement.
{"series": "Capture at the levels of F_N–O_N in wurtzite GaN", "what_changes": "the charge", "about": "These values are gathered from the members' own records, and the series may have further members that aren't given here. A pair of members is compared in the methods that have both. The methods disagree on it if two put it in opposite orders, each by more than any stated margin, and it's otherwise too close to tell if one is within that margin. Signs are counted likewise. A percentage is null where the mean size is within the margin. Agreement between methods doesn't show that they're right.", "quantities": [{"quantity": "the level above the valence band, in eV", "methods_and_checks": ["DFT, in supercells of 120 to 224 sites, with the screened hybrid HSE06, r²SCAN with 1/ε∞ of exact exchange (DD-r²SCAN), the middle-range hybrid HISS and plain r²SCAN. Each has its own band edges and its own curves, along the line between the two charges' minima. A small v is a vacancy. HSE06's levels passed their lab check, missing 55 measured ones, mostly in Si, Ge and GaN, by 0.13 eV on average (10% of the gap), while HISS's and r²SCAN's failed it. HSE06's differences within a host missed by 0.14 eV, nearly their own mean size, its only three in oxides were about 0.4 eV too shallow, and no gate oxide or silicon nitride was checked."], "members": [{"member": "(+3/+2)", "note": "+2 is never the stable charge. Its own record has further notes.", "HSE06": 2.23, "DD-r²SCAN": 2.42, "HISS": 2.7, "r²SCAN": 1.61}, {"member": "(+2/+1)", "note": "+2 is never the stable charge. Its own record has further notes.", "HSE06": 1.92, "DD-r²SCAN": 2.2, "HISS": 2.41, "r²SCAN": 1.35}], "agreement": {"margin": 0.03, "all methods": {"on_each_member's_sign": {"disagree": 0}, "on_each_pair's_order": {"disagree": 0}}, "DD-r²SCAN against HSE06": {"on_each_member's_sign": {"disagree": 0}, "on_each_pair's_order": {"disagree": 0}, "mean_difference": 0.235, "mean_absolute_difference_as_percent_of_the_mean_size": 11.3, "mean_absolute_difference_in_changes_between_members_as_percent_of_their_mean_size": 29.0}, "HISS against HSE06": {"on_each_member's_sign": {"disagree": 0}, "on_each_pair's_order": {"disagree": 0}, "mean_difference": 0.48, "mean_absolute_difference_as_percent_of_the_mean_size": 23.1, "mean_absolute_difference_in_changes_between_members_as_percent_of_their_mean_size": 6.5}, "r²SCAN against HSE06": {"on_each_member's_sign": {"disagree": 0}, "on_each_pair's_order": {"disagree": 0}, "mean_difference": -0.595, "mean_absolute_difference_as_percent_of_the_mean_size": 28.7, "mean_absolute_difference_in_changes_between_members_as_percent_of_their_mean_size": 16.1}}}, {"quantity": "the mean of the two charges' relaxation energies, in eV", "methods_and_checks": ["DFT, in supercells of 120 to 224 sites, with the screened hybrid HSE06, r²SCAN with 1/ε∞ of exact exchange (DD-r²SCAN), the middle-range hybrid HISS and plain r²SCAN. Each has its own band edges and its own curves, along the line between the two charges' minima. A small v is a vacancy. These missed their lab check: 20 in HSE06, mostly in GaN, were too large by 0.17 eV on average (53% of their mean), as an offset and not a factor, though changes within a host were good to 28%."], "members": [{"member": "(+3/+2)", "note": "+2 is never the stable charge. Its own record has further notes. HSE06's, DD-r²SCAN's, HISS's and r²SCAN's rest on an extended curve.", "HISS": 1.39}, {"member": "(+2/+1)", "note": "+2 is never the stable charge. Its own record has further notes.", "HSE06": 0.99, "DD-r²SCAN": 1.02, "HISS": 1.09, "r²SCAN": 0.99}]}, {"quantity": "the classical barrier to capturing an electron, in eV, where the level is in the gap and the curves give one under 2.5", "methods_and_checks": ["DFT, in supercells of 120 to 224 sites, with the screened hybrid HSE06, r²SCAN with 1/ε∞ of exact exchange (DD-r²SCAN), the middle-range hybrid HISS and plain r²SCAN. Each has its own band edges and its own curves, along the line between the two charges' minima. A small v is a vacancy. These missed their lab check: half of 16 in HSE06 were 0.12 to 2.3 eV where the measured activation energy is under 0.09, so a high one doesn't show that the real capture is slow."], "members": [{"member": "(+3/+2)", "note": "+2 is never the stable charge. Its own record has further notes. HSE06's, DD-r²SCAN's, HISS's and r²SCAN's rest on an extended curve.", "HSE06": 0.0, "DD-r²SCAN": 0.0, "HISS": 0.01, "r²SCAN": 0.02}, {"member": "(+2/+1)", "note": "+2 is never the stable charge. Its own record has further notes. HSE06's and r²SCAN's rest on an extended curve.", "HSE06": 0.07, "r²SCAN": 0.02}]}, {"quantity": "the classical barrier to capturing a hole, in eV, where the level is in the gap and the curves give one under 2.5", "methods_and_checks": ["DFT, in supercells of 120 to 224 sites, with the screened hybrid HSE06, r²SCAN with 1/ε∞ of exact exchange (DD-r²SCAN), the middle-range hybrid HISS and plain r²SCAN. Each has its own band edges and its own curves, along the line between the two charges' minima. A small v is a vacancy. These missed their lab check: half of 16 in HSE06 were 0.12 to 2.3 eV where the measured activation energy is under 0.09, so a high one doesn't show that the real capture is slow."], "members": [{"member": "(+3/+2)", "note": "+2 is never the stable charge. Its own record has further notes.", "r²SCAN": 0.02}, {"member": "(+2/+1)", "note": "+2 is never the stable charge. Its own record has further notes. r²SCAN's rests on an extended curve.", "r²SCAN": 0.01}]}]}